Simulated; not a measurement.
{"formula": "Ca2ScZrBi4", "space_group": "P2/m", "property": "Bader charges", "method": {"name": "r²SCAN+rVV10, with Bader's analysis of the density", "program": "our DFT code", "known_error": "In our tests on over 100 crystals, our DFT code's and VASP's mean charges of an element differed by 0.01 e in the median, and by about 0.3 e at most, in perchlorates, where our DFT code's match a calculation with all the electrons."}, "notes": ["A Bader charge is not an oxidation state: in a salt it's usually smaller, and in an alloy it also counts how the atoms share the space.", "Our own script averages the atoms' charges, and gives any maximum of the density on a bond between two like atoms of a non-metal or metalloid to those atoms.", "Electrons between the atoms, as in an electride, count as an atom's unless the density has a maximum there.", "The values leave out spin–orbit coupling."], "structure": {"cell": {"a": 7.462, "b": 4.298, "c": 7.832, "beta": 108.42}, "sites": [["Ca", "1a", 0, 0, 0], ["Ca", "1e", 0.5, 0.5, 0], ["Sc", "1f", 0, 0.5, 0.5], ["Zr", "1g", 0.5, 0, 0.5], ["Bi", "2m", 0.2432, 0, 0.7272], ["Bi", "2n", 0.2578, 0.5, 0.2725]], "relaxed_in": "r²SCAN+rVV10", "starting_structure": "a calculated one from the Alexandria database"}, "values": {"mean_charges_e": {"Ca": 1.38, "Sc": 1.54, "Zr": 1.55, "Bi": -1.46}, "mean_basin_volumes_Å3": {"Ca": 15.2, "Sc": 12.9, "Zr": 17.2, "Bi": 44.5}}, "ground_state": {"method": "r²SCAN+rVV10", "program": "our DFT code", "energy_above_hull_meV_per_atom": 16, "magnetic_order": "none"}, "run_times": {"this_property": ["Our DFT code, r²SCAN+rVV10 single point with Bader charges (8 atoms, 384 k-points): 13 s on 16 vCPUs (AMD EPYC)."]}}